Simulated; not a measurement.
{"formula": "Ba6Te3SeS2", "space_group": "C2/m", "property": "band gap under pressure", "method": {"name": "r²SCAN+rVV10, from cells of slightly less and more volume with the shape and atoms relaxed, at 0 K", "program": "dft", "known_error": "In our tests of r²SCAN on nine mostly stiff crystals without moments, the gap's dE/d ln V was on average 1.0 eV from the measured one and its dE/dP 7 meV per GPa, though a soft crystal's error per GPa can be many times that."}, "notes": ["The slopes leave out spin–orbit coupling, which can change them.", "The remaining notes are on the crystal's structure and ground state.", "The gap in r²SCAN+rVV10 is typically 20 to 30% too narrow, by our tests.", "With spin–orbit coupling a gap in r²SCAN+rVV10 is usually too narrow, so it needn't be nearer the real one than the gap without."], "structure": {"cell": {"a": 8.233, "b": 14.259, "c": 8.277, "beta": 109.37}, "sites": [["Ba", "4i", 0.2376, 0, 0.729], ["Ba", "8j", 0.246, 0.3306, 0.73], ["Te", "2a", 0, 0, 0], ["Te", "4g", 0, 0.3351, 0], ["Se", "2d", 0, 0.5, 0.5], ["S", "4h", 0, 0.167, 0.5]], "relaxed_in": "r²SCAN+rVV10", "starting_structure": "a calculated one from the Alexandria database"}, "values": {"gap_slope_with_pressure_meV_per_GPa": -54.0, "gap_slope_with_log_volume_eV": 2.03, "least_direct_gap_slope_with_log_volume_eV": 2.06, "hydrostatic_bulk_modulus_GPa": 37.6}, "ground_state": {"method": "r²SCAN+rVV10", "program": "dft", "energy_above_hull_meV_per_atom": 26, "band_gap_eV": 1.91, "band_gap_with_spin_orbit_eV": 1.68, "magnetic_order": "none"}, "notes_on_the_results": {"notes": ["With 2% less and more volume (steps of 0.02 in ln V), and the shape and atoms relaxed, the pressure changes by +0.79 and −0.72 GPa, which is a bulk modulus of 37.6 GPa. Each 1% of volume changes a by 0.33%, b by 0.34% and c by 0.33%, and the angles too.", "The r²SCAN+rVV10 gap changes by −42 meV when squeezed and by +40 meV when stretched, so dE/d ln V is 2.03 eV and dE/dP is −54.0 meV per GPa.", "The least direct gap changes by −43 meV when squeezed and by +40 meV when stretched, so its dE/d ln V is 2.06 eV and its dE/dP is −54.9 meV per GPa."]}, "run_times": {"this_property": ["r²SCAN+rVV10 relaxation in a fixed cell, 7 runs (12 atoms, 100 k-points): from 12 s (1 step) to 21 s (3 steps) on 16 vCPUs (AMD EPYC), summing to 1.9 min.", "r²SCAN+rVV10 single point with band energies, 3 runs (12 atoms, 3×3×3 k-mesh, bands at 31 k-points): 8 to 10 s each on 16 vCPUs (AMD EPYC), summing to 27 s.", "Together these used 38 vCPU-minutes."]}}